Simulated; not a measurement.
{"formula": "ZrTa2Mn3", "space_group": "P4/mmm", "property": "orbital make-up of the electronic states", "method": {"name": "r²SCAN, with Löwdin's projections of the states", "program": "our DFT code", "known_error": "In our tests on 61 crystals, our DFT code and VASP agreed within 0.05 eV on a centre and 1 point on a share nine times in ten, but another choice of orbitals often changes a share by 10 to 60% of itself, and typically moves a centre by 0.1 eV, or by 0.3 for an early metal's d and 0.7 for a metal's p."}, "notes": ["Our DFT code projects the states on free atoms' orbitals, made orthogonal by Löwdin's method, and our own script averages over energy, so counts and shares are approximate.", "A shell's centre is the mean energy of the middle 80% of its filled states, over all its element's atoms, and its marks are the means around their 10% and 90% points. Its count includes its share of the bonds, so a formally empty shell has one too.", "Energies are from the Fermi level, and states are counted down to −12 eV, or −17 for Zr 4d and Ta 5d. A shell may have gaps between its marks, so its centre is a mean and needn't be a level. Weight in a distant band can pull a mark far out, and the centre too.", "Densities of states are of both spins, and are converged to about 5%, except beside narrow peaks and in dips. Those at the Fermi level are averaged over about 0.1 eV, so beside a steep edge they take in its tail.", "The rest of the states lies in shells that aren't named, such as most elements' outer s, or in no orbital, as between the atoms. Most metals' empty p shells aren't projected on, so their neighbours' counts and shares take in part of that weight.", "These states are calculated without spin–orbit coupling, which would split Ta 5d."], "caution": "The crystal's structure or ground state is in some doubt; see the notes after the results.", "structure": {"cell": {"a": 3.079, "c": 9.31}, "sites": [["Zr", "1a", 0, 0, 0], ["Ta", "2g", 0, 0, 0.336], ["Mn", "1d", 0.5, 0.5, 0.5], ["Mn", "2h", 0.5, 0.5, 0.1796]], "relaxed_in": "r²SCAN", "starting_structure": "a calculated one from the Alexandria database"}, "values": {"filled_shells": {"Zr 4d": {"electrons_per_atom": 3.2, "centre_eV": -2.01, "lower_mark_eV": -3.7, "upper_mark_eV": -0.7}, "Ta 5d": {"electrons_per_atom": 4.0, "centre_eV": -2.5, "lower_mark_eV": -4.2, "upper_mark_eV": -0.9}, "Mn 3d": {"electrons_per_atom": 6.0, "centre_eV": -1.47, "lower_mark_eV": -3.2, "upper_mark_eV": -0.5}}, "states_at_the_fermi_level_per_eV_per_atom": 0.59, "mean_states_per_eV_per_atom_in_ranges_from_the_fermi_level": {"−1.5 to 0 eV": 1.58, "−0.3 to 0 eV": 0.69, "0 to 0.3 eV": 0.41, "0 to 1.5 eV": 0.58}, "shares_at_the_fermi_level_percent": {"Mn 3d": 73, "Ta 5d": 8, "Zr 4d": 5, "the rest": 15}, "states_at_the_fermi_level_per_eV_per_atom_of_its_element": {"Zr 4d": 0.17, "Ta 5d": 0.14, "Mn 3d": 0.86}}, "ground_state": {"method": "r²SCAN", "program": "our DFT code", "energy_above_hull_meV_per_atom": 102, "magnetic_order": "ferromagnetic", "kind_of_order_is_decided_in_this_method": false}, "notes_on_the_results": {"notes": ["Within 1.5 eV of the Fermi level the density of states, per eV and atom and averaged over about 0.1 eV, is highest (2.21) at −0.90 eV. It stays above half of that from −2.33 to −0.33 eV, which reaches beyond those 1.5 eV. Within 1.5 eV of the Fermi level it is lowest (0.22) at +0.65 eV.", "The remaining notes are on the crystal's structure and ground state.", "The magnetic order is undecided, since the lowest states are too close to rank with confidence. DFT often gives a metal weak moments that the real one lacks, so this one's may not be real."]}, "run_times": {"this_property": ["Our DFT code, r²SCAN single point with density of states, 2 runs (6 atoms, 3,087-point k-mesh for the density of states, spin-polarised): 31 s (576 k-points) and 49 s (1,734 k-points) on 16 vCPUs (AMD EPYC)."]}}